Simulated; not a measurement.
{"formula": "Pt2Te", "space_group": "P6_3/mmc", "property": "electron–phonon coupling and superconductivity", "method": {"name": "Harmonic phonons and their coupling to the electrons by linear response in r²SCAN, without spin–orbit coupling, and then the isotropic Eliashberg equations, with an assumed μ* of 0.13, the conventional value (arXiv:cond-mat/9604124), which we take at the phonons' root mean square energy", "program": "dft", "known_error": "In our tests on 39 superconductors it gave 0.3 to 5.5 times the measured transition temperature, and typically 1.3 times, on 20 its λ was typically 1.5 times the value inferred from experiment, and a few metals that hardly superconduct, or don't, got transitions of up to 12 K."}, "notes": ["The mesh of phonons stands for a supercell 12 Å wide. The electrons' smearing of 0.4 eV, with which the phonons were calculated, can hide a weak charge-density wave. For the sums over the Fermi surface, the phonons and their coupling were interpolated onto a much denser mesh.", "Spin–orbit coupling is left out, which may matter with Pt.", "Our own script gets the gap at 0 K, which is Δ and not 2Δ, from the isotropic transition by Mitrović's fit, the coherence length from that gap, and the penetration depth from λ and the plasma energy, as means over directions for a crystal without defects."], "caution": "Some of these results are doubtful; see the notes after them.", "structure": {"cell": {"a": 3.91, "c": 8.866}, "sites": [["Pt", "4f", "1/3", "2/3", 0.0841], ["Te", "2b", 0, 0, 0.25]], "relaxed_in": "r²SCAN", "starting_structure": "a calculated one from the Alexandria database"}, "values": {"electron_phonon_coupling_lambda": 0.48, "lambda_by_the_element_that_moves": {"Pt": 0.31, "Te": 0.16}, "three_lowest_branches_share_of_lambda_percent": 33, "most_strongly_coupled_share_of_the_zone_that_gives_half_of_lambda_percent": 45, "superconducting_temperature_K": 0.62, "superconducting_temperature_at_other_mu_star_K": {"0.10": 1.1, "0.16": 0.29}, "superconducting_temperature_anisotropic_K": 0.78, "superconducting_temperature_by_mcmillans_formula_K": 0.71, "superconducting_temperature_by_allen_and_dynes_formula_K": 0.72, "superconducting_gap_meV": 0.094, "london_penetration_depth_nm": 38, "coherence_length_nm": 1200, "sommerfeld_coefficient_with_phonon_enhancement_mJ_per_K2_per_mol_of_formula_units": 5.1, "states_of_both_spins_at_fermi_level_per_eV_per_atom": 0.49, "plasma_energy_eV": 6.2, "root_mean_square_fermi_speed_1e6_m_per_s": 0.77, "coupling_weighted_logarithmic_mean_phonon_energy_meV": 11, "coupling_weighted_root_mean_square_phonon_energy_meV": 13, "lambda_times_mean_square_phonon_energy_meV2": 79, "phonon_energy_below_which_half_of_lambda_lies_meV": 11, "highest_phonon_energy_meV": 24}, "ground_state": {"method": "r²SCAN", "program": "dft", "energy_above_hull_meV_per_atom": 65, "magnetic_order": "none"}, "notes_on_the_results": {"notes": ["The anisotropic transition temperature is from equations that let the gap vary over the Fermi surface, and follow the density of states away from the Fermi level. At a quarter of that temperature, the middle 90% of the states at the Fermi level have gaps of 0.084 to 0.155 meV, a spread of 64% of their mean. With a transition under 1 K, that spread is unsure, and isn't among the values.", "With an eighth of the points on the mesh for the Fermi surface, λ comes out within 1%, and the transition within 0.1 K. The full mesh's density of states is within 3% of the converged one. The phonons' own mesh wasn't refined. At q = (0.5, 0, 0) and q = (0.5, 0, 0.5) in the reciprocal axes of the cell that is given, where a distortion would double the primitive cell, the phonons are merely interpolated, so an instability there could be missed."]}, "run_times": {"this_property": ["r²SCAN single point, 2 runs (6 atoms): 4 s (108 k-points) and 15 s (1,014 k-points) on 4 vCPUs (Intel Xeon 6975P-C).", "r²SCAN relaxation (6 atoms, 500 k-points, 3 steps): 15 s on 4 vCPUs (Intel Xeon Platinum 8175M).", "r²SCAN DFPT electron–phonon coupling with its ground state, Boltzmann resistivity and Eliashberg equations (6 atoms, 486 k-points, 18-point q-mesh, 9,216-point fine k- and q-mesh): 15 min on 60 vCPUs (Intel Xeon).", "Together these used 15 vCPU-hours."]}}